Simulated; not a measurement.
{"formula": "C26H30N8O6S2", "space_group": "P-1", "property": "band gap", "method": {"name": "HSE06, without phonons or spin–orbit coupling, but for the values that name the coupling", "program": "dft", "known_error": ""}, "notes": ["Coordinates of k are in the reciprocal axes of the conventional cell."], "values": {"band_gap_eV": 2.73, "gap_type": "direct", "valence_top_at": "zone-boundary point k = (0.5, −0.5, 0)", "conduction_bottom_at": "zone-boundary point k = (0.5, −0.5, 0)", "least_direct_gap_eV": 2.73, "band_gap_with_spin_orbit_eV": 2.73}, "structure": {"cell": {"a": 6.063, "b": 7.168, "c": 15.675, "alpha": 93.27, "beta": 95.19, "gamma": 95.9}, "sites": [["C", "2i", 0.0053, 0.0654, 0.1976], ["C", "2i", 0.0407, 0.9713, 0.9586], ["C", "2i", 0.0574, 0.7548, 0.5822], ["C", "2i", 0.0808, 0.0085, 0.1203], ["C", "2i", 0.159, 0.5781, 0.2141], ["C", "2i", 0.1956, 0.8571, 0.8013], ["C", "2i", 0.1875, 0.517, 0.1305], ["C", "2i", 0.2435, 0.8943, 0.9559], ["C", "2i", 0.3199, 0.8386, 0.8786], ["C", "2i", 0.3377, 0.6767, 0.2649], ["C", "2i", 0.3939, 0.5549, 0.0985], ["C", "2i", 0.4264, 0.3454, 0.8496], ["C", "2i", 0.4546, 0.2858, 0.7664], ["H", "2i", -0.0007, 0.5506, 0.2394], ["H", "2i", 0.0552, 0.0385, 0.5816], ["H", "2i", 0.0511, 0.4401, 0.0892], ["H", "2i", 0.1055, 0.049, 0.257], ["H", "2i", 0.1118, 0.4812, 0.5895], ["H", "2i", 0.2373, 0.9478, 0.1224], ["H", "2i", 0.24, 0.4103, 0.4202], ["H", "2i", 0.2509, 0.1678, 0.4051], ["H", "2i", 0.2565, 0.8128, 0.7413], ["H", "2i", 0.3178, 0.9614, 0.5884], ["H", "2i", 0.2684, 0.3144, 0.8758], ["H", "2i", 0.3283, 0.6265, 0.5551], ["H", "2i", 0.3452, 0.8775, 0.0146], ["H", "2i", 0.317, 0.2084, 0.7259], ["H", "2i", 0.4782, 0.781, 0.8788], ["O", "2i", 0.0672, 0.733, 0.381], ["O", "2i", 0.3924, 0.96, 0.3778], ["O", "2i", 0.4376, 0.6496, 0.4282], ["N", "2i", 0.1496, 0.9299, 0.5772], ["N", "2i", 0.1601, 0.2783, 0.4119], ["N", "2i", 0.1846, 0.6132, 0.5833], ["N", "2i", 0.405, 0.4864, 0.0131], ["S", "2i", 0.3061, 0.7602, 0.3711]], "relaxed_in": "r²SCAN+rVV10", "starting_structure": "a measured one from the Crystallography Open Database"}, "ground_state": {"method": "r²SCAN+rVV10", "program": "dft", "energy_above_hull_meV_per_atom": 179, "band_gap_eV": 2.04, "magnetic_order": "none"}, "notes_on_the_results": {"notes": ["The valence bands are as high at the zone-boundary point k = (0.5, 0, −0.5), to within 0.01 eV.", "Spin–orbit coupling doesn't change the gap in r²SCAN on this structure, and so is taken not to change HSE06's."]}, "run_times": {"this_property": ["HSE06 single point with band energies (72 atoms, 16 k-points, bands at 4 k-points): 42 s on 32 vCPUs (Intel Xeon).", "r²SCAN single point, 2 runs (72 atoms): 6 s (16 k-points) and 17 s (60 k-points) on 16 vCPUs (AMD EPYC).", "r²SCAN single point with band energies, 2 runs (72 atoms, 16 k-points): 29 s (bands at 45 k-points) and 47 s (bands at 75 k-points) on 16 vCPUs (Intel Xeon).", "r²SCAN+SOC single point with band energies (72 atoms, 16 k-points, with a search for the band edges over many further k-points): 28 s on 16 vCPUs (AMD EPYC).", "Together these used 56 vCPU-minutes.", "Of these, the runs added for a study of the band edges with spin–orbit coupling (methods run: r²SCAN, r²SCAN+SOC) used 34 vCPU-minutes.", "A calculation may also rest on runs that weren't added for it."]}}